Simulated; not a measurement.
{"material": "Ni(111) on YOF(0001) (rhombohedral oxyfluoride structure)", "family": "metal films on oxides and halides", "design": {"metal": "Ni(111)", "substrate": "YOF(0001)"}, "interface": "Ni(111) on YOF(0001) (rhombohedral oxyfluoride structure)", "metal_structure": "fcc", "model": "A clean film on a clean face, at 0 K. It is strained to a common cell with at least six of its atoms to a layer, and never to a smaller one or a multiple of that, even where the two lattices match, so it usually meets the face at many different sites. The work of adhesion is the work to part them, or twice the metal's surface energy if that is less. The contact angle follows from it by the Young–Dupré equation.", "method": "r²SCAN+rVV10 with PAW at 450 eV, in the DFT code. The learned potential PET-MAD searched for the face's reconstruction and the film's placing, and DFT relaxed the lowest that it found, with the ceramic's lower half held and the film's outer layers rigid. There is no dipole correction. Each material's crystal and surface energy, and an insulator's band edges, were calculated once beforehand, and aren't among this design's timed runs.", "check_against_measurements": {"summary": "The work of adhesion was compared with published wetting, mostly read at second hand (Harding 1970, Ogino 1973, Li 1992, Gladkikh 2015, and others). Nearly all is of liquid drops, whose works were divided by 0.78, the median ratio of the liquids' measured tensions to the calculated surface energies. On 46 pairs, changes were 0.73 J/m² off, against 0.84 for predicting none, but changes of substrate alone were no better than predicting none, and Fe, Co and Ni on silica came out about 1 J/m² too low. So the least change is supported only for a change of metal. A single contact angle, fitted to all pairs, does better, at 0.60. Pairs that reacted in the laboratory were left out, though some are allowed here, such as Ti on MgO. The angle was not scored, and the height and the barrier are unchecked. Three pairs that were found later, on Y₂O₃ and BaTiO₃, were missed by 0.4 to 0.6 J/m², and leave those figures nearly as they are. Only 16 of the listed crystals were compared, so the rest are unchecked, as are films of Sb, Bi and compounds.", "properties": {"work of adhesion": {"bar": "missed, with an error in a change of 0.73 J/m² where at most 0.45 was allowed, and 73% of signs right where 80% were needed", "least_change_taken_as_resolved": "0.8 J/m²"}}, "failed": {"a work of adhesion's change between two substrates": "an error in a change of 0.68 J/m², against a bar of 0.45 and 0.60 for predicting no change"}}, "warnings": ["The pair was screened for reactions by a potential with no spin, which can miss this metal's."], "work_of_adhesion_J_per_m2": 0.57, "work_to_part_J_per_m2": 0.57, "work_to_part_before_sides_relax_J_per_m2": 0.64, "work_to_part_by_PET_MAD_J_per_m2": 0.38, "given_back_as_sides_relax_J_per_m2": {"film": 0.05, "ceramic": 0.02}, "contact_angle_degrees": 140, "metal_surface_energy_J_per_m2": 2.47, "ceramic_surface_energy_mean_of_both_faces_J_per_m2": 0.68, "first_layer_above_highest_ceramic_atom_angstrom": 2.24, "first_layer_to_nearest_ceramic_atom": {"Ni–F": {"least_angstrom": 2.28, "mean_angstrom": 2.67, "film_atoms": 7, "film_atoms_near_the_least": 3, "near_means_within_angstrom": 0.35}, "Ni–Y": {"least_angstrom": 3.36, "mean_angstrom": 3.54, "film_atoms": 7, "film_atoms_near_the_least": 7, "near_means_within_angstrom": 0.35}, "Ni–O": {"least_angstrom": 3.97, "mean_angstrom": 4.11, "film_atoms": 7, "film_atoms_near_the_least": 6, "near_means_within_angstrom": 0.35}}, "in_the_top_angstrom_of_a_cell_of_the_bare_face": "1 F", "area_angstrom2": 37.2, "film_principal_strains": [0.0112, 0.0112], "angle_as_laid_between_film_shortest_in_plane_bond_and_face_shortest_repeat_degrees": 10.9, "k_mesh": [5, 5, 1], "electron_barrier_with_HSE06_edges_eV": 3.08, "ceramic_HSE06_gap_on_its_mesh_eV": 6.66, "barrier_range_over_the_middle_atoms_eV": 0.13, "barrier_definition": "The bulk's HSE06 conduction edge, lined up on the electrostatic potential at the slab's middle atoms, less the slab's r²SCAN+rVV10 Fermi level. The range is the span of those atoms' line-ups. That span is between single sites of a thin, relaxed slab, and isn't the mean's error. In 173 test designs the innermost atoms alone moved the mean by at most about 0.25 eV.", "bulk_HSE06_and_r2SCAN_edges_seconds_on_16_CPUs": 13, "crystals": ["YOF is indexed in R-3m, with a = 3.786 Å, c = 18.834 Å, as DFT relaxed it. It started from the Crystallography Open Database's entry 2106385, which PET-MAD relaxed first."], "structure_relaxed_by_PET_MAD": {"cell_angstrom": [[0.0, 6.558, 0.0], [-5.679, -3.279, 0.0], [0.0, 0.0, 30.361]], "elements": ["F", "F", "F", "Y", "Y", "Y", "O", "O", "O", "O", "O", "O", "Y", "Y", "Y", "F", "F", "F", "F", "F", "F", "Y", "Y", "Y", "O", "O", "O", "O", "O", "O", "Y", "Y", "Y", "F", "F", "F", "Ni", "Ni", "Ni", "Ni", "Ni", "Ni", "Ni", "Ni", "Ni", "Ni", "Ni", "Ni", "Ni", "Ni", "Ni", "Ni", "Ni", "Ni", "Ni", "Ni", "Ni", "Ni", "Ni", "Ni", "Ni", "Ni", "Ni", "Ni"], "positions_angstrom": [[-3.787, -0.001, 5.5], [-1.894, 3.278, 5.5], [-0.001, 6.556, 5.5], [-1.894, 1.092, 6.562], [-0.0, 4.37, 6.562], [-3.786, 4.37, 6.562], [-0.001, 2.185, 7.126], [-3.787, 2.185, 7.126], [-1.894, 5.464, 7.126], [-1.893, 1.092, 8.813], [-0.0, 4.371, 8.813], [-3.786, 4.371, 8.813], [-0.0, 2.185, 9.375], [-3.786, 2.185, 9.375], [-1.893, 5.464, 9.375], [-3.786, 0.0, 10.426], [-1.893, 3.279, 10.426], [0.0, 0.0, 10.426], [0.001, 2.189, 11.837], [-3.785, 2.185, 11.837], [-1.889, -1.091, 11.838], [-3.78, -0.003, 12.863], [-1.897, 3.279, 12.863], [0.003, 6.565, 12.863], [-1.891, 1.094, 13.444], [0.002, 4.372, 13.445], [-3.784, 4.372, 13.438], [-3.767, -0.018, 15.147], [-1.914, 3.276, 15.148], [0.012, 6.58, 15.148], [-1.89, 1.094, 15.698], [0.003, 4.373, 15.677], [-3.784, 4.373, 15.702], [-0.024, 2.254, 16.755], [-3.823, 2.126, 16.759], [-1.816, 5.459, 16.76], [-3.509, 5.779, 18.988], [-2.673, 3.446, 18.989], [-1.871, 7.652, 19.019], [-5.112, 3.89, 18.99], [-4.28, 8.147, 18.842], [-6.776, 2.04, 18.846], [-5.917, 6.211, 18.843], [-3.242, 7.193, 20.912], [-2.41, 4.844, 20.908], [-1.587, 9.063, 20.915], [-4.856, 5.311, 20.907], [-4.036, 2.958, 20.907], [-6.473, 3.416, 20.914], [-5.66, 7.65, 20.797], [-2.955, 8.585, 22.859], [-2.144, 6.243, 22.859], [-1.332, 3.901, 22.859], [-4.578, 6.712, 22.859], [-3.766, 4.37, 22.859], [-6.2, 4.838, 22.859], [-5.389, 2.496, 22.859], [-3.496, 5.775, 24.861], [-2.685, 3.433, 24.861], [-1.873, 7.648, 24.861], [-5.119, 3.901, 24.861], [-4.307, 8.117, 24.861], [-6.741, 2.028, 24.861], [-5.93, 6.243, 24.861]]}, "structure_relaxed_by_DFT": {"cell_angstrom": [[0.0, 6.558, 0.0], [-5.679, -3.279, 0.0], [0.0, 0.0, 30.361]], "elements": ["F", "F", "F", "Y", "Y", "Y", "O", "O", "O", "O", "O", "O", "Y", "Y", "Y", "F", "F", "F", "F", "F", "F", "Y", "Y", "Y", "O", "O", "O", "O", "O", "O", "Y", "Y", "Y", "F", "F", "F", "Ni", "Ni", "Ni", "Ni", "Ni", "Ni", "Ni", "Ni", "Ni", "Ni", "Ni", "Ni", "Ni", "Ni", "Ni", "Ni", "Ni", "Ni", "Ni", "Ni", "Ni", "Ni", "Ni", "Ni", "Ni", "Ni", "Ni", "Ni"], "positions_angstrom": [[-3.787, -0.001, 5.5], [-1.894, 3.278, 5.5], [-0.001, 6.556, 5.5], [-1.894, 1.092, 6.562], [-0.0, 4.37, 6.562], [-3.786, 4.37, 6.562], [-0.001, 2.185, 7.126], [-3.787, 2.185, 7.126], [-1.894, 5.464, 7.126], [-1.893, 1.092, 8.813], [-0.0, 4.371, 8.813], [-3.786, 4.371, 8.813], [-0.0, 2.185, 9.375], [-3.786, 2.185, 9.375], [-1.893, 5.464, 9.375], [-3.786, 0.0, 10.426], [-1.893, 3.279, 10.426], [0.0, 0.0, 10.426], [0.0, 2.192, 11.795], [-3.784, 2.188, 11.795], [-1.888, -1.088, 11.796], [-3.778, 0.003, 12.836], [-1.895, 3.284, 12.836], [0.004, 6.57, 12.836], [-1.89, 1.1, 13.404], [0.004, 4.378, 13.404], [-3.783, 4.378, 13.395], [-3.766, -0.011, 15.096], [-1.912, 3.287, 15.094], [0.013, 6.587, 15.093], [-1.888, 1.102, 15.664], [0.005, 4.38, 15.642], [-3.782, 4.38, 15.663], [-0.025, 2.257, 16.682], [-3.82, 2.144, 16.683], [-1.813, 5.472, 16.699], [-3.489, 5.812, 18.989], [-2.672, 3.467, 18.988], [-1.864, 7.68, 19.026], [-5.108, 3.932, 18.988], [-4.278, 8.169, 18.852], [-6.757, 2.066, 18.857], [-5.914, 6.248, 18.857], [-3.224, 7.221, 20.931], [-2.396, 4.871, 20.922], [-1.578, 9.095, 20.921], [-4.838, 5.344, 20.922], [-4.027, 2.992, 20.92], [-6.456, 3.451, 20.924], [-5.646, 7.68, 20.832], [-2.941, 8.617, 22.892], [-2.13, 6.275, 22.892], [-1.319, 3.933, 22.892], [-4.564, 6.743, 22.892], [-3.752, 4.401, 22.892], [-6.186, 4.869, 22.892], [-5.375, 2.527, 22.892], [-3.482, 5.806, 24.893], [-2.671, 3.464, 24.893], [-1.86, 7.68, 24.893], [-5.105, 3.933, 24.893], [-4.293, 8.148, 24.893], [-6.727, 2.059, 24.893], [-5.916, 6.275, 24.893]]}, "run_times": ["search of a film's placings with PET-MAD (64 atoms): 44 s on 16 vCPUs (AMD EPYC).", "r²SCAN+rVV10 relaxation of a slab, 5 runs (28 to 64 atoms): 20 to 1,826 s each on 16 vCPUs (AMD EPYC, Intel Xeon).", "r²SCAN+rVV10 levels of a slab (64 atoms): 139 s on 16 vCPUs (AMD EPYC)."]}